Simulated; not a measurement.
{"formula": "Rb3AsCl6", "space_group": "P2_1/c", "property": "effective masses", "method": {"name": "r²SCAN+rVV10 without spin–orbit coupling or phonons, as the bare bands' conductivity masses, averaged over each edge's carriers at 300 K", "program": "The DFT code and BoltzTraP2 26.3.1", "known_error": "We have no test on bands as narrow as its holes', whose masses depend strongly on the functional, and whose real carriers often hop as small polarons, while in our tests the electrons' masses of 12 semiconductors were 8% off HSE06's."}, "notes": ["A carrier's mass is the harmonic mean over directions.", "The distance to the next band is the least at one k-point, among the states within 0.1 eV of the edge.", "Spin–orbit coupling splits a degenerate valence top, and can make the holes' density-of-states mass lighter.", "Coordinates of k are in the reciprocal axes of the conventional cell.", "The remaining notes are on the crystal's structure and ground state.", "The gap of a halide in r²SCAN+rVV10 is typically 25 to 35% too narrow, by our tests."], "caution": "The crystal's structure or ground state is in some doubt; see the notes after the results.", "structure": {"cell": {"a": 7.333, "b": 7.978, "c": 13.042, "beta": 124.62}, "sites": [["Rb", "2a", 0, 0, 0], ["Rb", "4e", 0.2828, 0.081, 0.7524], ["As", "2d", 0.5, 0, 0.5], ["Cl", "4e", 0.1734, 0.034, 0.2802], ["Cl", "4e", 0.2645, 0.6627, 0.0479], ["Cl", "4e", 0.4034, 0.2292, 0.0578]], "relaxed_in": "r²SCAN+rVV10", "starting_structure": "a calculated one from the Alexandria database"}, "values": {"electron_mass_mₑ": 2.0, "electron_masses_by_direction_mₑ": {"along b": 1.2, "along a": 2.0, "normal to the ab plane": 6.4}, "electron_density_of_states_mass_mₑ": 2.7, "effective_density_of_conduction_states_at_300_K_per_cm3": 1.1e+20, "conduction_bottom_at": "zone-boundary point k = (0.5, 0, −1)", "distance_to_the_next_conduction_band_eV": 0.0, "hole_mass_mₑ": 4.0, "hole_masses_by_direction_mₑ": {"along b": 3.7, "normal to the ab plane": 3.7, "along a": 4.7}, "hole_density_of_states_mass_mₑ": 4.9, "effective_density_of_valence_states_at_300_K_per_cm3": 2.7e+20, "valence_top_at": "zone-boundary point k = (0, 0.5, 0.5)", "distance_to_the_next_valence_band_eV": 0.0}, "ground_state": {"method": "r²SCAN+rVV10", "program": "dft", "energy_above_hull_meV_per_atom": 40, "magnetic_order": "none"}, "notes_on_the_results": {"notes": ["Two bands meet at the valence top, to within 5 meV.", "The remaining notes are on the crystal's structure and ground state.", "Learned potentials relaxed some other structures of this formula and put them higher, and DFT didn't calculate them, so one may still be lower."]}, "run_times": {"this_property": ["r²SCAN+rVV10 single point with band energies, 5 runs (20 atoms, 24 k-points): from 20 s (bands at 32 k-points) to 89 s (bands at 320 k-points) on 16 vCPUs (Intel Xeon), summing to 4.6 min.", "BoltzTraP2, band interpolation and Boltzmann transport (20 atoms, 8 bands, 471 irreducible k-points): 4 s on 4 vCPUs (AMD EPYC).", "Together these used 73 vCPU-minutes."]}}